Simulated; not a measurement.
{"formula": "CaGeSe2", "space_group": "Pm", "property": "Seebeck coefficient against doping and temperature", "of": {"carriers": "electrons"}, "method": {"name": "Boltzmann equation at a constant relaxation time, on HSE06's bands with spin–orbit coupling, as our own script fitted them to its levels and r²SCAN's", "program": "The DFT code and BoltzTraP2 26.3.1", "known_error": "In our tests on 16 doped crystals with gaps under 1 eV in r²SCAN, it missed 66 measured coefficients by 20 μV/K in the median, and nine in ten by under 70."}, "notes": ["BoltzTraP2 interpolated the bands from 637 k-points that symmetry leaves distinct, and misses further points near the edges by about 1 meV.", "Each mass is that of one parabolic band with as many electrons and the same conductivity or Seebeck coefficient.", "The values without an axis are for grains of all orientations side by side. In so low a symmetry the axes are the conductivity's principal ones, which are found anew at each doping and temperature.", "While one sign of carrier conducts, the coefficient depends on how the relaxation time changes with energy, and not on its length. The second set of values has scattering in proportion to the density of states, which in doped crystals missed measurements by more, nearly always falling short, and sometimes had the wrong sign.", "Doping only moves the Fermi level in the static crystal's bands, which is crude at 10²¹ per cm³. Phonon drag and polarons are left out, and whether the crystal can be so doped or so heated isn't calculated."], "caution": "Some of these results are doubtful; see the notes after them.", "structure": {"cell": {"a": 4.203, "b": 4.056, "c": 5.879, "beta": 91.19}, "sites": [["Ca", "1a", 0, 0, 0], ["Ge", "1b", 0.4433, 0.5, 0.5369], ["Se", "1a", 0.0406, 0, 0.5036], ["Se", "1b", 0.4957, 0.5, 0.9758]], "relaxed_in": "r²SCAN+rVV10", "starting_structure": "a calculated one from the Alexandria database"}, "values": {"net_doping_per_cm3": [1e+18, 1e+19, 1e+20, 1e+21], "seebeck_coefficient_microvolt_per_K": {"300 K": [-366, -183, -61, null], "600 K": [-470, -277, -116, null], "900 K": [-531, -339, -165, null]}, "seebeck_coefficient_with_scattering_by_density_of_states_microvolt_per_K": {"300 K": [-311, -132, -39, null], "600 K": [-409, -219, -72, null], "900 K": [-464, -272, -102, null]}, "seebeck_coefficient_by_axis_microvolt_per_K": {"best conducting": {"300 K": [-355, -176, -69, null], "600 K": [-473, -282, -126, null], "900 K": [-540, -348, -174, null]}, "second": {"300 K": [-375, -188, -53, null], "600 K": [-465, -271, -103, null], "900 K": [-519, -326, -150, null]}, "third": {"300 K": [-380, -192, -60, null], "600 K": [-475, -281, -115, null], "900 K": [-538, -347, -177, null]}}, "conductivity_over_relaxation_time_1e18_per_ohm_m_s": {"300 K": [0.1, 0.97, 8.7, null], "600 K": [0.092, 0.91, 8.6, null], "900 K": [0.088, 0.87, 8.4, null]}, "conductivity_over_relaxation_time_by_axis_1e18_per_ohm_m_s": {"best conducting": {"300 K": [0.15, 1.3, 12, null], "600 K": [0.13, 1.3, 13, null], "900 K": [0.13, 1.3, 13, null]}, "second": {"300 K": [0.13, 1.3, 11, null], "600 K": [0.12, 1.2, 10, null], "900 K": [0.11, 1.1, 9.8, null]}, "third": {"300 K": [0.029, 0.29, 2.7, null], "600 K": [0.028, 0.28, 2.6, null], "900 K": [0.027, 0.27, 2.6, null]}}, "undoped_seebeck_coefficient_microvolt_per_K": {"600 K": -71, "900 K": -61}, "undoped_seebeck_coefficient_with_scattering_by_density_of_states_microvolt_per_K": {"600 K": -55, "900 K": -165}, "undoped_seebeck_coefficient_by_axis_microvolt_per_K": {"best conducting": {"600 K": -85, "900 K": -74}, "second": {"600 K": -148, "900 K": -90}, "third": {"600 K": 206, "900 K": 84}}, "undoped_conductivity_over_relaxation_time_1e18_per_ohm_m_s": {"600 K": 0.00012, "900 K": 0.0073}, "undoped_conductivity_over_relaxation_time_by_axis_1e18_per_ohm_m_s": {"best conducting": {"600 K": 0.00016, "900 K": 0.01}, "second": {"600 K": 0.00014, "900 K": 0.0087}, "third": {"600 K": 4.7e-05, "900 K": 0.0027}}, "undoped_carriers_of_each_sign_per_cm3": {"600 K": 690000000000000.0, "900 K": 4.6e+16}, "fermi_level_above_the_conduction_band_bottom_eV": {"300 K": [-0.05, 0.02, 0.18, null], "600 K": [-0.15, -0.03, 0.16, null], "900 K": [-0.28, -0.1, 0.14, null]}, "conductivity_mass_in_electron_masses": {"300 K": [0.28, 0.29, 0.32, null], "600 K": [0.3, 0.31, 0.33, null], "900 K": [0.32, 0.32, 0.34, null]}, "seebeck_mass_in_electron_masses": {"300 K": [0.37, 0.38, 0.45, null], "600 K": [0.42, 0.42, 0.46, null], "900 K": [0.46, 0.46, 0.51, null]}, "highest_power_factor_over_relaxation_time_1e10_W_per_m_K2_s": {"300 K": 5.0, "600 K": 19, "900 K": 43}, "doping_at_that_power_factor_per_cm3": {"300 K": 6e+20, "600 K": 7e+20, "900 K": 7e+20}, "seebeck_coefficient_at_that_power_factor_microvolt_per_K": {"300 K": -33, "600 K": -62, "900 K": -90}, "with_a_coefficient_of_at_least_100_microvolt_per_K": {"highest_power_factor_over_relaxation_time_1e10_W_per_m_K2_s": {"300 K": 3.8, "600 K": 11, "900 K": 35}, "doping_at_that_power_factor_per_cm3": {"300 K": 4e+19, "600 K": 1e+20, "900 K": 5e+20}, "seebeck_coefficient_at_that_power_factor_microvolt_per_K": {"300 K": -104, "600 K": -108, "900 K": -100}}, "gap_of_these_bands_eV": 1.05}, "ground_state": {"method": "r²SCAN+rVV10", "program": "dft", "energy_above_hull_meV_per_atom": 37, "magnetic_order": "none"}, "notes_on_the_results": {"notes": ["The bands are r²SCAN's, corrected by a fit to HSE06's own levels at 74 k-points. Near the edges the fit misses a point that is left out of it by about 2 meV, on average.", "The bands have a gap of 1.05 eV, against a gap of 0.89 eV in r²SCAN with spin–orbit coupling.", "Within 0.3 eV of their bottom, the conduction bands have minima at a point near k = (0.5, 0.04, −0.48) (2 valleys, in one spin–orbit branch). Here k is in the reciprocal axes of the conventional cell. Valleys with a barrier of under 15 meV between them count as one. Where the coupling parts the spins, a valley that is named for a point may lie beside it.", "The undoped values hang on the gap, and the coefficient above all on the assumption that electrons and holes have the same relaxation time. At 600 and 900 K they hold only for a perfect crystal, since a real one's defects can outnumber so few carriers. At 300 K the gap is too wide for the sums to give them.", "A null Seebeck coefficient at one doping is where the Fermi level would lie over 0.5 eV beyond the gap, which wasn't calculated.", "The highest power factor is sought among the dopings of 10¹⁷ to 10²¹ per cm³ that give the coefficient the carriers' own sign, and leave the Fermi level within 0.5 eV of the gap. At 300, 600 and 900 K it is still rising at one of those limits. At 300, 600 and 900 K its coefficient is under 100 μV/K in size, so the carriers' own conduction of heat would leave a poor thermoelectric.", "The remaining notes are on the crystal's structure and ground state.", "At its size, the gap in r²SCAN+rVV10 is typically 20 to 40% too narrow, by our tests, and can be under half the real one."]}, "run_times": {"this_property": ["r²SCAN single point, 2 runs (4 atoms): 6 s (96 k-points) and 21 s (392 k-points) on 4 vCPUs (Intel Xeon).", "r²SCAN single point with band energies, 4 runs (4 atoms, 96 k-points): from 6 s (bands at 34 k-points) to 12 s (bands at 181 k-points) on 4 vCPUs, summing to 35 s.", "r²SCAN+SOC single point with band energies, 5 runs (4 atoms, 96 k-points): from 10 s (bands at 146 k-points) to 33 s (bands at 133 k-points) on 16 vCPUs, summing to 1.9 min.", "r²SCAN+SOC single point with band energies, 3 runs (4 atoms, 96 k-points): from 9 s (bands at 4 k-points) to 15 s (bands at 19 k-points) on 4 vCPUs (Intel Xeon), summing to 36 s.", "Gaussian-process model of a hybrid's correction to the bands, 3 runs: 2 s each on 4 vCPUs (AMD EPYC), summing to 6 s.", "HSE06+SOC single point with band energies, 2 runs (4 atoms, 64 k-points, light settings): 60 s (bands at 28 k-points) and 66 s (bands at 20 k-points) on 16 vCPUs (AMD EPYC).", "BoltzTraP2, band interpolation and Boltzmann transport (4 atoms, 8 bands, 637 irreducible k-points): 10 s on 4 vCPUs (AMD EPYC).", "BoltzTraP2, band interpolation and search for valleys (4 atoms, 8 bands, 637 irreducible k-points): 8 s on 4 vCPUs (AMD EPYC).", "Together these used 71 vCPU-minutes."]}}